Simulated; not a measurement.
{"formula": "LaIrCuGe2", "space_group": "I-4m2", "property": "Mössbauer parameters", "of": {"nucleus": "193Ir"}, "method": {"name": "r²SCAN", "program": "dft", "known_error": "These runs use's own PAW data, which differ from the ground state's."}, "notes": ["Spin–orbit coupling is left out, which can move the gradients at and beside Ir. In our tests it moved some heavy elements' by next to nothing, and Bi's in Bi₂Se₃ by over half."], "structure": {"cell": {"a": 4.22, "c": 10.435}, "sites": [["La", "2a", 0, 0, 0], ["Ir", "2c", 0, 0.5, 0.25], ["Cu", "2d", 0, 0.5, 0.75], ["Ge", "4e", 0, 0, 0.3733]], "relaxed_in": "r²SCAN", "starting_structure": "a calculated one from the Alexandria database"}, "values": {"sites": {"Ir": {"isomer_shift_mm_per_s": -0.12, "quadrupole_splitting_mm_per_s": -2.35, "Vzz_1e21_V_per_m2": -15.2, "asymmetry": 0, "Vzz_axis": "along c"}}}, "ground_state": {"method": "r²SCAN", "program": "dft", "energy_above_hull_meV_per_atom": 97, "magnetic_order": "none"}, "notes_on_the_results": {"notes": ["The parameters are for atoms at rest. Velocities are for the γ ray of 73 keV. The splitting has the sign of eQVzz, for the ground level's tabulated quadrupole moment Q of +751 mb (Stone, IAEA, INDC(NDS)-0833, 2021).", "By Löwdin's projections in the DFT code, Ir's d orbitals hold 8.13 electrons, and dxy + dx²−y² − (dxz + dyz)/2 − dz² is −0.08, with z along the axis of Vzz. These counts move charge from anions to cations, so they compare only between sites with like neighbours, and to about 0.03 electron. A positive imbalance makes Vzz more positive, but uneven p orbitals, which aren't counted, often outweigh it.", "The isomer shift is against Ir metal, from the density at the nucleus by a straight line that is fitted to the measured shifts of 7 sites. So few sites make the known error itself unsure, and five of them are complex ions, which we calculated in salts of our own choice.", "The remaining notes are on the crystal's structure and ground state.", "Spin–orbit coupling takes the ground state's density of states at the Fermi level from 0.61 to 0.49 per eV per atom."]}, "run_times": {"this_property": ["r²SCAN single point with electric field gradients (5 atoms, 4,608 k-points): 2.4 min on 4 vCPUs (Intel Xeon).", "r²SCAN single point with electric field gradients on a coarser k-mesh as a check (5 atoms, 1,944 k-points): 24 s on 4 vCPUs (Intel Xeon).", "r²SCAN single point (5 atoms, 972 k-points): 32 s on 4 vCPUs (Intel Xeon).", "Together these used 13 vCPU-minutes."]}}